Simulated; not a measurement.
{"formula": "Ba3Al2P4", "space_group": "C2/c", "property": "Seebeck coefficient against doping and temperature", "of": {"carriers": "holes"}, "method": {"name": "Boltzmann equation at a constant relaxation time, on HSE06's bands with spin–orbit coupling, as our own script fitted them to its levels and r²SCAN's", "program": "The DFT code and BoltzTraP2 26.3.1", "known_error": "In our only tests with gaps over 1 eV in r²SCAN, on three oxides and TiCoSb, whose gaps reach 2.2 eV, it fell short of all 14 measured coefficients, typically by a third."}, "notes": ["BoltzTraP2 interpolated the bands from 285 k-points that symmetry leaves distinct, and misses further points near the edges by about 1 meV.", "Each mass is that of one parabolic band with as many holes and the same conductivity or Seebeck coefficient.", "The values without an axis are for grains of all orientations side by side. In so low a symmetry the axes are the conductivity's principal ones, which are found anew at each doping and temperature.", "While one sign of carrier conducts, the coefficient depends on how the relaxation time changes with energy, and not on its length. The second set of values has scattering in proportion to the density of states, which in doped crystals missed measurements by more, nearly always falling short, and sometimes had the wrong sign.", "The highest power factor is sought among the dopings of 10¹⁷ to 10²¹ per cm³ that give the coefficient the carriers' own sign, and leave the Fermi level within 0.5 eV of the gap.", "Doping only moves the Fermi level in the static crystal's bands, which is crude at 10²¹ per cm³. Phonon drag and polarons are left out, and whether the crystal can be so doped or so heated isn't calculated.", "The remaining notes are on the crystal's structure and ground state.", "The gap in r²SCAN+rVV10 is typically 20 to 30% too narrow, by our tests."], "caution": "Some of these results are doubtful; see the notes after them.", "structure": {"cell": {"a": 13.599, "b": 10.476, "c": 6.998, "beta": 94.86}, "sites": [["Ba", "4e", 0, 0.1005, 0.25], ["Ba", "8f", 0.1282, 0.3703, 0.571], ["Al", "8f", 0.2061, 0.1228, 0.9338], ["P", "8f", 0.1222, 0.3141, 0.0275], ["P", "8f", 0.1689, 0.07, 0.6012]], "relaxed_in": "r²SCAN+rVV10", "starting_structure": "a calculated one from the Open Quantum Materials Database"}, "values": {"net_doping_per_cm3": [1e+18, 1e+19, 1e+20, 1e+21], "seebeck_coefficient_microvolt_per_K": {"300 K": [479, 285, 123, 43], "600 K": [593, 396, 212, 84], "900 K": [667, 469, 277, 120]}, "seebeck_coefficient_with_scattering_by_density_of_states_microvolt_per_K": {"300 K": [405, 214, 60, -19], "600 K": [507, 310, 126, -8], "900 K": [574, 376, 184, 23]}, "seebeck_coefficient_by_axis_microvolt_per_K": {"best conducting": {"300 K": [480, 287, 124, 27], "600 K": [587, 390, 204, 61], "900 K": [651, 453, 260, 93]}, "second": {"300 K": [470, 276, 108, 119], "600 K": [575, 378, 194, 162], "900 K": [760, 562, 369, 186]}, "third": {"300 K": [478, 287, 148, 36], "600 K": [671, 476, 301, 102], "900 K": [669, 472, 284, 161]}}, "conductivity_over_relaxation_time_1e18_per_ohm_m_s": {"300 K": [0.052, 0.52, 4.6, 23], "600 K": [0.039, 0.39, 3.5, 20], "900 K": [0.027, 0.27, 2.6, 17]}, "conductivity_over_relaxation_time_by_axis_1e18_per_ohm_m_s": {"best conducting": {"300 K": [0.13, 1.2, 11, 52], "600 K": [0.093, 0.92, 8.4, 44], "900 K": [0.062, 0.62, 5.8, 35]}, "second": {"300 K": [0.022, 0.21, 1.8, 11], "600 K": [0.014, 0.14, 1.2, 12], "900 K": [0.01, 0.1, 1.0, 11]}, "third": {"300 K": [0.0096, 0.094, 0.83, 5.4], "600 K": [0.0095, 0.095, 0.96, 6.0], "900 K": [0.0096, 0.096, 0.89, 5.9]}}, "undoped_seebeck_coefficient_microvolt_per_K": {"900 K": 34}, "undoped_seebeck_coefficient_with_scattering_by_density_of_states_microvolt_per_K": {"900 K": 258}, "undoped_seebeck_coefficient_by_axis_microvolt_per_K": {"best conducting": {"900 K": 491}, "second": {"900 K": -621}, "third": {"900 K": -422}}, "undoped_conductivity_over_relaxation_time_1e18_per_ohm_m_s": {"900 K": 0.00015}, "undoped_conductivity_over_relaxation_time_by_axis_1e18_per_ohm_m_s": {"best conducting": {"900 K": 0.00025}, "second": {"900 K": 0.00011}, "third": {"900 K": 8.9e-05}}, "undoped_carriers_of_each_sign_per_cm3": {"900 K": 2800000000000000.0}, "fermi_level_below_the_valence_band_top_eV": {"300 K": [-0.08, -0.01, 0.07, 0.24], "600 K": [-0.23, -0.1, 0.03, 0.21], "900 K": [-0.41, -0.23, -0.05, 0.18]}, "conductivity_mass_in_electron_masses": {"300 K": [0.54, 0.55, 0.61, 1.2], "600 K": [0.72, 0.73, 0.8, 1.4], "900 K": [1.0, 1.0, 1.1, 1.6]}, "seebeck_mass_in_electron_masses": {"300 K": [0.89, 0.91, 1.0, 1.4], "600 K": [1.1, 1.1, 1.1, 1.5], "900 K": [1.3, 1.3, 1.3, 1.5]}, "highest_power_factor_over_relaxation_time_1e10_W_per_m_K2_s": {"300 K": 7.0, "600 K": 18, "900 K": 27}, "doping_at_that_power_factor_per_cm3": {"300 K": 1e+20, "600 K": 3e+20, "900 K": 5e+20}, "seebeck_coefficient_at_that_power_factor_microvolt_per_K": {"300 K": 123, "600 K": 148, "900 K": 161}, "gap_of_these_bands_eV": 1.76}, "ground_state": {"method": "r²SCAN+rVV10", "program": "dft", "energy_above_hull_meV_per_atom": 12, "magnetic_order": "none"}, "notes_on_the_results": {"notes": ["The bands are r²SCAN's, corrected by a fit to HSE06's own levels at 36 k-points. Near the edges the fit misses a point that is left out of it by about 4 meV, on average.", "The bands have a gap of 1.76 eV, against a gap of 1.42 eV in r²SCAN with spin–orbit coupling.", "Within 0.3 eV of their top, the valence bands have maxima at Γ (one valley), at the zone-boundary point k = (0.5, 0.5, −0.5) (2 valleys, 0.21 eV lower), at a point near k = (0, 0.33, 0) (2 valleys, 0.28 eV lower) and at a point near k = (1, 0.17, 0) (2 valleys, 0.30 eV lower). Here k is in the reciprocal axes of the conventional cell. Valleys with a barrier of under 15 meV between them count as one.", "The undoped values hang on the gap, and the coefficient above all on the assumption that electrons and holes have the same relaxation time. At 900 K they hold only for a perfect crystal, since a real one's defects can outnumber so few carriers. At 900 K the coefficient can be tens of μV/K off, since the sums count no state over 18 kT from the Fermi level. At 300 and 600 K the gap is too wide for the sums to give them.", "The remaining notes are on the crystal's structure and ground state.", "The crystal lies 12 meV per atom above another structure of this formula, one from the Materials Project in space group Pnma."]}, "run_times": {"this_property": ["r²SCAN single point (18 atoms, 24 k-points): 10 s on 4 vCPUs (AMD EPYC).", "r²SCAN single point (18 atoms, 90 k-points): 10 s on 16 vCPUs (AMD EPYC).", "r²SCAN single point with band energies (18 atoms, 24 k-points, bands at 64 k-points): 13 s on 16 vCPUs (AMD EPYC).", "r²SCAN single point with band energies (18 atoms, 24 k-points, bands at 5 k-points): 13 s on 4 vCPUs (AMD EPYC).", "r²SCAN+SOC single point with band energies, 7 runs (18 atoms, 24 k-points): from 23 s (bands at 13 k-points) to 2.9 min (bands at 107 k-points) on 16 vCPUs (Intel Xeon), summing to 8.8 min.", "Gaussian-process model of a hybrid's correction to the bands, 3 runs: 2 s each on 4 vCPUs (AMD EPYC), summing to 6 s.", "HSE06+SOC single point with band energies, 2 runs (18 atoms, 8 k-points, light settings): 4.3 min (bands at 18 k-points) and 4.5 min (bands at 13 k-points) on 16 vCPUs (Intel Xeon).", "BoltzTraP2, band interpolation and Boltzmann transport (18 atoms, 16 bands, 285 irreducible k-points): 6 s on 4 vCPUs (AMD EPYC).", "BoltzTraP2, band interpolation and search for valleys (18 atoms, 16 bands, 285 irreducible k-points): 3 s on 4 vCPUs (AMD EPYC).", "Together these used 4.8 vCPU-hours."]}}